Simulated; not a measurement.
{"formula": "NaTlCO3", "space_group": "C2/m", "property": "refractive index and optical absorption", "method": {"name": "r²SCAN by independent particles, moved to HSE06's gap, without excitons, local fields, phonons or spin–orbit coupling", "program": "dft", "known_error": "In our tests on 54 crystals with direct gaps over 1.2 eV, it missed the refractive index measured below the gap by 3% on average, while Abbe numbers were about a quarter too high, and absorption near the edge was often only half the measured."}, "notes": ["Local fields, which are strong in a molecule or a molecular ion, would lower the index most along its bonds, and can halve the birefringence, though they hardly changed a carbonate's. If p, d or f levels of Tl form a band edge, spin–orbit coupling mixes them, which can brighten a weak or forbidden transition, though not one that parity forbids, and can shrink the spread between polarisations.", "The onsets share the error of HSE06's gap. In our tests on 56 compounds of Tl, Pb or Bi, HSE06 without spin–orbit coupling missed the measured gap by 0.5 eV on average, and was usually too wide.", "Coordinates of k are in the reciprocal axes of the conventional cell.", "The remaining notes are on the crystal's structure and ground state.", "The gap in r²SCAN is typically 20 to 30% too narrow, by our tests.", "With spin–orbit coupling a gap in r²SCAN is usually too narrow, so it needn't be nearer the real one than the gap without."], "caution": "Some of these results are doubtful; see the notes after them.", "values": {"refractive_index_at_long_wavelengths": 1.92, "electronic_permittivity": 3.69, "refractive_index_at_589_nm": 1.99, "refractive_index_at_589_nm_by_polarisation": {"at 45° from a": 1.77, "along b": 2.02, "at 15° from c": 2.15}, "birefringence_at_long_wavelengths": 0.314, "birefringence_at_589_nm": 0.38, "abbe_number": 17, "onset_of_direct_absorption_at_1_per_μm_eV": 3.76, "onset_above_band_gap_eV": 0.85, "onset_of_direct_absorption_at_10_per_μm_eV": 3.91, "direct_absorption_at_589_nm_per_μm": 0, "efficiency_of_an_ideal_solar_cell_0.5_μm_thick_by_direct_absorption_percent": 0.4}, "structure": {"cell": {"a": 10.889, "b": 5.606, "c": 6.404, "beta": 120.01}, "sites": [["Na", "4i", 0.1629, 0, 0.2941], ["Tl", "4i", 0.4555, 0, 0.2125], ["C", "4i", 0.1483, 0, 0.7288], ["O", "4i", 0.0899, 0, 0.8609], ["O", "8j", 0.178, 0.1982, 0.6604]], "relaxed_in": "r²SCAN", "starting_structure": "a calculated one, made by putting other elements into a structure from the Materials Project or the Crystallography Open Database and relaxing it with the learned potential PET-OMat"}, "ground_state": {"method": "r²SCAN", "program": "dft", "energy_above_hull_meV_per_atom": 21, "magnetic_order": "none"}, "notes_on_the_results": {"notes": ["Every transition is moved up by 0.85 eV, which makes the least direct gap 3.50 eV, as in HSE06. The band gap in HSE06 is 2.90 eV, and without phonons nothing is absorbed between the two.", "The transition across r²SCAN's least direct gap, at the zone-boundary point k = (1, 0, 0), is forbidden or nearly so: its Kane energy 2|p|²/m is under 0.01 eV. The first transition at that point whose mean Kane energy is 1 eV or more lies 0.38 eV higher.", "Some polarisation reaches 1 per μm at 3.70 eV, and at 4.36 eV all of them do, a spread of 0.66 eV. The first polarisation lies at 14° from c and the last nearly perpendicular to the bc plane, 83° apart.", "Up to 11 eV, the mean ε₂, smoothed by 0.1 eV, has peaks of 3.4 at 4.5 eV, 4.1 at 6.6 eV and 5.0 at 9.1 eV.", "Sunlight (AM1.5G) offers 2.4 mA/cm² above the band gap of 2.90 eV, of which a film 500 nm thick on a mirror, with no reflection at its front, absorbs 0.2 by direct transitions. With only the radiative loss of a perfect absorber with that gap, a film's efficiency would be 0.4%. With so indirect a gap a real film also absorbs with a phonon's help, as silicon does, and could be far more efficient.", "Spin–orbit coupling, which is left out, narrows the least direct gap by 0.20 eV, and may move the onsets by as much."]}, "run_times": {"this_property": ["HSE06 single point with band energies (12 atoms, 48 k-points, bands at 5 k-points): 20 s on 16 vCPUs (Intel Xeon).", "r²SCAN single point with independent-particle optics (12 atoms, 120 k-points, 60-point k-mesh for the optics, 81 bands, k·p interpolation between the k-points): 66 s on 4 vCPUs (Intel Xeon).", "r²SCAN single point with independent-particle optics (12 atoms, 120 k-points, 1 k-point for the optics, 20 empty bands): 23 s on 4 vCPUs (Intel Xeon).", "Together these used 11 vCPU-minutes."]}}